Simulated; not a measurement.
{"formula": "La2Rh4ZnP3", "space_group": "P-4m2", "property": "relaxed structure and formation energy", "method": {"name": "r²SCAN", "program": "dft", "known_error": "On compounds other than oxides and halides in our tests, it missed measured formation enthalpies by 0.06 eV per atom and volumes by 1.6% on average. Its competing phases and elements may have used any of our builds. Put on one zero, their energies agreed within 0.13 meV per atom in nine of ten, but about one magnetic run in fifty ended in another state."}, "notes": ["A learned potential took the relaxation's first steps, and DFT finished it. No distortion of lower symmetry was looked for, except any that an order of spins or orbitals brings, so the crystal may be unstable against one.", "The hull is built from a list of measured and predicted phases of these elements, in the same method. Most of those were relaxed by a learned potential and then loosely by DFT, which in a few left the potential's cell as it was.", "In our tests the cohesive energies of 22 transition metals missed by 0.4 eV per atom on average, and a compound carries its elements' errors in proportion.", "The states at the Fermi level are averaged over about 0.1 eV.", "A label such as Rh1 counts that element's sites, in the structure's order.", "Our list of phases has no other structure of this formula, so none was compared."], "structure": {"cell": {"a": 4.147, "c": 9.941}, "sites": [["La", "2g", 0, 0.5, 0.2536], ["Rh", "1a", 0, 0, 0], ["Rh", "1b", 0.5, 0.5, 0], ["Rh", "2g", 0, 0.5, 0.6306], ["Zn", "1c", 0.5, 0.5, 0.5], ["P", "1d", 0, 0, 0.5], ["P", "2g", 0, 0.5, 0.8669]], "relaxed_in": "r²SCAN", "before_relaxation": {"source": "a calculated one from the Alexandria database", "space_group": "P-4m2", "cell": {"a": 4.165, "c": 9.996}, "sites": [["La", "2g", 0, 0.5, 0.2541], ["Rh", "1a", 0, 0, 0], ["Rh", "1b", 0.5, 0.5, 0], ["Rh", "2g", 0, 0.5, 0.6325], ["Zn", "1c", 0.5, 0.5, 0.5], ["P", "1d", 0, 0, 0.5], ["P", "2g", 0, 0.5, 0.8673]]}}, "values": {"formation_energy_eV_per_atom": -1.116, "energy_above_hull_meV_per_atom": 47, "cohesive_energy_eV_per_atom": 5.24, "band_gap_eV": 0.0, "states_at_fermi_level_per_eV_per_atom": 0.52, "unenhanced_sommerfeld_coefficient_mJ_per_K2_per_mol_of_atoms": 1.23, "density_g_per_cm3": 8.23, "volume_Å3_per_atom": 17.1, "magnetic_order": "none", "dimensions_of_bonding": 3, "is_polar": false, "nearest_neighbours_Å": {"Rh–P": 2.35, "Rh–Zn": 2.45, "La–Rh": 3.15}, "neighbours": {"La": "8 Rh (4 at 3.15 and 4 at 3.26 Å), 6 P (4 at 3.17 and 2 at 3.21 Å) and 2 Zn at 3.21 Å [LaP₆ trigonal prism; 1 more P at 3.84 Å]", "Rh1 and Rh2": "4 P at 2.46 Å, 4 Rh at 2.93 Å and 4 La at 3.26 Å [RhP₄ tetrahedron, angles 107 to 115°]", "Rh3": "3 P (1 at 2.35 and 2 at 2.45 Å), 2 Zn at 2.45 Å and 4 La at 3.15 Å", "Zn": "4 Rh at 2.45 Å, 4 P at 2.93 Å and 4 La at 3.21 Å", "P1": "4 Rh at 2.45 Å, 4 Zn at 2.93 Å and 4 La at 3.21 Å", "P2": "5 Rh (1 at 2.35 and 4 at 2.46 Å) and 4 La at 3.17 Å"}, "lowest_mixture_of_other_formulas": [{"formula": "La7Rh17P12", "space_group": "C2/m", "share_of_atoms": 0.72, "formation_energy_eV_per_atom": -1.214, "structure_is_by_analogy": true}, {"formula": "LaP", "space_group": "Fm-3m", "share_of_atoms": 0.12, "formation_energy_eV_per_atom": -1.823, "structure_is_from": "the Materials Project"}, {"formula": "RhZn2", "space_group": "Cmcm", "share_of_atoms": 0.09, "formation_energy_eV_per_atom": -0.428, "structure_is_from": "Alexandria"}, {"formula": "Rh3Zn4", "space_group": "R-3", "share_of_atoms": 0.07, "formation_energy_eV_per_atom": -0.451, "structure_is_from": "Alexandria"}], "energy_above_that_mixture_meV_per_atom": 47}, "notes_on_the_results": {"notes": ["Through its 6 P, La shares faces with 2 La, edges with 2 La, 9 Rh and 2 Zn, and corners with 8 La (La–P–La 126 to 136°), 10 Rh and 4 Zn. Through their 4 P, Rh1 and Rh2 each share edges with 4 La and 4 Rh, and corners with 8 La and 8 Rh (Rh–P–Rh 115 to 123°). Through its 3 P, Rh3 shares edges with 5 La and 2 Zn, and corners with 2 La, 10 Rh (Rh–P–Rh 106 to 123°) and 4 Zn. Through its 4 P, Zn shares edges with 4 La, 4 Rh and 4 Zn, and corners with 8 La, 8 Rh and 4 Zn (Zn–P–Zn 180°).", "The formation energy is relative to double hcp La, fcc Rh, hcp Zn and black P (measured enthalpies usually start from red P or else from white P, which lies higher).", "No lower state came from starting with parallel or opposed spins."]}, "run_times": {"relaxation_and_ground_state": ["The learned potential PET-MAD, first guess at the structure, which DFT may not use (10 atoms): 11 s on 4 vCPUs (AMD EPYC).", "r²SCAN single point, 10 runs: from 11 s (10 atoms, 216 k-points, light settings) to 60 s (20 atoms, 98 k-points, spin-polarised, light settings) on 4 vCPUs (AMD EPYC), summing to 3.6 min.", "r²SCAN single point, 2 runs (20 atoms, spin-polarised, light settings): 31 s (128 k-points) and 40 s (108 k-points) on 16 vCPUs (AMD EPYC).", "r²SCAN relaxation (10 atoms, 256 k-points, 5 steps): 12 s on 16 vCPUs (AMD EPYC).", "r²SCAN single point with band energies (10 atoms, 256 k-points, bands at 144 k-points): 15 s on 16 vCPUs (Intel Xeon).", "Together these used 41 vCPU-minutes."]}}